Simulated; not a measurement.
{"formula": "Sr2PtO3", "space_group": "Immm", "property": "band gap under pressure", "method": {"name": "r²SCAN, from cells of slightly less and more volume with the shape and atoms relaxed, at 0 K", "program": "dft", "known_error": "In our tests of r²SCAN on nine mostly stiff crystals without moments, the gap's dE/d ln V was on average 1.0 eV from the measured one and its dE/dP 7 meV per GPa, though a soft crystal's error per GPa can be many times that."}, "notes": ["The slopes leave out spin–orbit coupling, which can change them."], "caution": "The crystal's structure or ground state is in some doubt; see the notes after the results.", "values": {"gap_slope_with_pressure_meV_per_GPa": 11.2, "gap_slope_with_log_volume_eV": -1.19, "least_direct_gap_slope_with_log_volume_eV": -2.2, "hydrostatic_bulk_modulus_GPa": 106}, "structure": {"cell": {"a": 3.579, "b": 4.001, "c": 12.78}, "sites": [["Sr", "4i", 0, 0, 0.3532], ["Pt", "2a", 0, 0, 0], ["O", "2d", 0.5, 0, 0.5], ["O", "4i", 0, 0, 0.1611]], "relaxed_in": "r²SCAN", "starting_structure": "a calculated one, made by putting other elements into a structure from the Materials Project or the Crystallography Open Database and relaxing it with the learned potential PET-OMat"}, "ground_state": {"method": "r²SCAN", "program": "dft", "energy_above_hull_meV_per_atom": 22, "band_gap_eV": 0.72, "band_gap_with_spin_orbit_eV": 0.65, "magnetic_order": "none"}, "notes_on_the_results": {"notes": ["With 2% less and more volume (steps of 0.02 in ln V), and the shape and atoms relaxed, the pressure changes by +2.21 and −2.04 GPa, which is a bulk modulus of 106 GPa. Each 1% of volume changes a by 0.58%, b by 0.20% and c by 0.22%.", "The r²SCAN gap changes by +21 meV when squeezed and by −27 meV when stretched, so dE/d ln V is −1.19 eV and dE/dP is 11.2 meV per GPa.", "The least direct gap changes by +44 meV when squeezed and by −44 meV when stretched, so its dE/d ln V is −2.20 eV and its dE/dP is 20.7 meV per GPa.", "The remaining notes are on the crystal's structure and ground state.", "The crystal's relaxation began in space group Imm2 with 6 atoms in the primitive cell, and ended within 0.03 Å of the higher symmetry of space group Immm.", "In our tests on compounds of Rh, Ir, Pd, Pt or Au with oxygen or a halogen, so narrow a gap in r²SCAN was typically 45 to 65% narrower than HSE06's, which may itself be too wide."]}, "run_times": {"this_property": ["r²SCAN relaxation in a fixed cell, 6 runs (6 atoms, 405 k-points): from 14 s (1 step) to 21 s (4 steps) on 4 vCPUs (AMD EPYC), summing to 1.7 min.", "r²SCAN single point with band energies, 3 runs (6 atoms, bands at 63 k-points): from 10 s (243 k-points) to 13 s (240 k-points) on 4 vCPUs (AMD EPYC), summing to 36 s.", "Together these used 9.3 vCPU-minutes."]}}